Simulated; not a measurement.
{"material": "amorphous As₃₀Sb₂₄Te₂₆Se₂₀", "nominal_atomic_percent": {"As": 30.0, "Sb": 24.0, "Se": 20.0, "Te": 26.0}, "how_its_cells_were_made": "A learned potential (a NEP) cooled 6 melts of about 100 atoms (starting temperature 1200 K) at 0.7 K/ps, under 0.3 GPa, and another, PET-MAD, annealed them. VASP, in r²SCAN+rVV10 without spin, then relaxed each glass's atoms and volume at 0 K. The melts were cooled under a load, which was chosen to bring six trial glasses near their measured densities. So fast a quench leaves more disorder than a real glass has, and the composition may really crystallise or unmix.", "cell": "Number 5 of 6. One cell's values scatter about the glass's.", "atoms_in_the_cell": {"As": 30, "Sb": 24, "Se": 20, "Te": 26}, "structure": {"method": "A learned potential's quench, last relaxed in r²SCAN+rVV10 by our DFT code.", "cubic_cell_side_angstrom": 14.57, "positions_angstrom": {"As": [[1.47, 5.38, 6.59], [11.47, 7.7, 13.24], [11.07, 8.47, 4.17], [2.79, 3.48, 10.73], [2.35, 12.11, 11.02], [10.19, 1.48, 4.94], [8.68, 6.38, 12.44], [1.44, 2.97, 7.06], [8.49, 9.02, 1.16], [7.0, 4.89, 11.37], [13.75, 8.63, 1.41], [2.51, 6.58, 12.48], [7.92, 2.16, 5.85], [8.67, 7.81, 10.38], [12.11, 7.07, 2.42], [3.89, 10.94, 12.67], [8.7, 0.94, 8.79], [0.9, 2.55, 9.43], [13.51, 2.85, 6.73], [13.68, 6.93, 14.12], [3.87, 5.93, 6.88], [10.39, 2.47, 2.69], [3.1, 5.88, 10.14], [0.38, 7.28, 3.18], [10.32, 7.32, 0.77], [9.63, 13.85, 4.01], [9.72, 10.19, 2.97], [10.95, 5.53, 12.1], [6.07, 8.04, 13.12], [4.65, 8.97, 11.35]], "Sb": [[5.07, 13.83, 7.13], [9.49, 0.99, 12.52], [3.51, 2.02, 14.42], [6.39, 12.36, 13.89], [2.08, 10.95, 6.09], [14.13, 9.97, 9.25], [4.28, 6.6, 4.33], [6.96, 10.65, 5.41], [7.09, 1.05, 1.32], [10.15, 12.55, 6.33], [12.13, 13.03, 3.06], [8.74, 5.17, 0.86], [10.86, 7.06, 8.87], [8.58, 7.22, 5.84], [2.81, 4.19, 3.52], [4.61, 8.56, 0.79], [0.78, 6.5, 8.94], [13.8, 14.09, 10.93], [10.88, 11.83, 9.77], [1.93, 0.23, 4.16], [13.05, 2.96, 2.91], [0.46, 14.26, 0.04], [6.74, 10.22, 10.17], [5.43, 14.46, 11.3]], "Se": [[7.21, 7.31, 2.23], [5.38, 5.7, 13.01], [1.38, 1.81, 1.32], [6.01, 10.7, 1.39], [8.3, 13.97, 10.64], [9.93, 8.96, 7.4], [11.87, 9.51, 10.57], [10.82, 14.52, 7.93], [8.48, 13.56, 0.49], [0.13, 11.97, 12.15], [5.03, 12.32, 9.82], [9.78, 4.73, 3.27], [13.11, 12.18, 8.35], [2.71, 14.36, 11.81], [2.57, 9.87, 14.32], [14.06, 1.38, 12.75], [11.54, 13.19, 11.92], [7.7, 12.34, 7.31], [13.0, 4.54, 5.12], [6.75, 6.57, 9.61]], "Te": [[2.04, 13.84, 6.98], [7.0, 2.32, 13.32], [5.33, 1.55, 8.96], [1.3, 5.55, 1.5], [4.84, 3.81, 1.59], [13.1, 10.07, 4.72], [8.39, 10.84, 12.37], [3.06, 9.6, 8.27], [4.62, 14.23, 1.22], [12.39, 0.33, 0.97], [9.4, 5.1, 7.43], [0.26, 7.98, 12.04], [4.47, 11.76, 4.62], [11.05, 3.77, 14.04], [11.23, 11.15, 1.1], [2.54, 8.75, 3.7], [7.09, 4.38, 4.59], [4.76, 3.56, 6.08], [13.64, 4.38, 9.66], [6.17, 0.54, 4.73], [10.01, 2.69, 10.28], [13.88, 8.43, 6.82], [1.32, 12.51, 2.79], [13.67, 0.87, 4.8], [6.1, 8.43, 6.87], [1.44, 4.17, 12.89]]}}, "density": {"method": "The volume that VASP's r²SCAN+rVV10 gave after the learned potential's quench.", "known_error": "It was about 4% under the measured density in 32 chalcogenide glasses and films.", "g_per_cm3": 5.4}, "thermal_conductivity": {"method": "Calculated by the harmonic theory of Allen and Feldman, in r²SCAN+rVV10 without spin, by our plane-wave PAW DFT code. That relaxed the cell's atoms again at its volume, to 0.003 eV/Å, and found its force constants by perturbation theory, at 300 eV and Γ. They were interpolated to 4×4×4 wavevectors, with the long-ranged forces of the Born charges. A mode's diffusivity sums its couplings to the others by the heat flux, and we gave that sum's delta function a Gaussian's standard deviation of 0.33 meV, which is four spacings of the lower half of the modes. The modes have Bose–Einstein statistics, and the structure is frozen at every temperature. Anharmonicity, the long free paths of sound waves, any electrons' heat and a film's interfaces are left out.", "known_error": "It usually reads low, and it failed its check on changes. For about 35 chalcogenide glasses and films at room temperature, it gave a median of about 0.75 of the measured value, and 0.6 to 1.15 for eight in ten. Most bulk selenides read about 0.7, as did Ge₂Sb₂Te₅, the best-measured film, while one laboratory's films and two Te-rich glasses mostly read high. It followed the changes among bulk Ge–Ga–Se glasses, but among like tellurides it did worse than assuming none. Other temperatures are unchecked, and many such glasses soften or crystallise below 600 K.", "at_300_k_w_per_m_k": 0.143, "along_x_y_and_z_at_300_k_w_per_m_k": [0.151, 0.136, 0.144], "by_temperature_w_per_m_k": {"100 K": 0.133, "150 K": 0.139, "200 K": 0.142, "250 K": 0.143, "300 K": 0.143, "400 K": 0.144, "500 K": 0.144, "600 K": 0.145}}, "dielectric_response": {"method": "Perturbation theory in r²SCAN+rVV10 by our DFT code, on one shifted k-point, with the ions' part from the harmonic modes at Γ. One soft mode can dominate that part in a cell.", "known_error": "These weren't checked against measurements, and defect levels in a quenched cell's gap can inflate them. In 99 chalcogenide cells the electronic constant was a median 6% above that of a method in VASP, and the static one 9%. In this cell, the program warned that the k-points may be too few for this response.", "electronic_dielectric_constant": 15.1, "static_dielectric_constant": 28.7, "mean_born_charges_e": {"As": 0.49, "Sb": 2.97, "Se": -2.31, "Te": -1.53}}, "run_times": ["r²SCAN+rVV10 relaxation, perturbation theory with a field and Allen–Feldman sums in our DFT code (100 atoms): 1,154 s on 16 vCPUs (AMD EPYC)."]}